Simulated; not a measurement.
{"formula": "HfNbAs2Te2", "space_group": "Imm2", "property": "plasma frequency and Fermi velocity", "method": {"name": "r²SCAN", "program": "The DFT code and BoltzTraP2 26.3.1", "known_error": "In our tests on 28 metals, its plasma frequencies missed the measured ones by 13% in the median and were mostly too high, most of all in the magnets Fe and FeSn, at 1.7 and 2.6 times the measured."}, "notes": ["BoltzTraP2 interpolated the bands from 258 irreducible k-points. The sums over the Fermi surface are at 300 K, without spin–orbit coupling. The plasma frequency is Drude's, unscreened. All electrons are taken to have one mean free path λ, which isn't calculated. Correlations that make electrons heavier are left out."], "structure": {"cell": {"a": 3.691, "b": 5.489, "c": 13.114}, "sites": [["Hf", "2a", 0, 0, 0], ["Nb", "2a", 0, 0, 0.239], ["As", "4d", 0, 0.2589, 0.6244], ["Te", "2b", 0, 0.5, 0.3261], ["Te", "2b", 0, 0.5, 0.9092]], "relaxed_in": "r²SCAN", "starting_structure": "a calculated one from the Open Quantum Materials Database"}, "values": {"plasma_frequency_eV": 3.65, "rms_fermi_velocity_1e5_m_per_s": 5.3, "resistivity_times_mean_free_path_1e-16_ohm_m2": 23.0, "lowest_plasma_frequency_eV": 2.27, "highest_plasma_frequency_eV": 5.26, "resistivity_times_mean_free_path_along_best_axis_1e-16_ohm_m2": 13.8, "resistivity_times_mean_free_path_along_worst_axis_1e-16_ohm_m2": 43.4}, "ground_state": {"method": "r²SCAN", "program": "dft", "energy_above_hull_meV_per_atom": 91, "magnetic_order": "none"}, "notes_on_the_results": {"notes": ["The plasma frequency is 5.26 eV along b, 2.66 along a and 2.27 along c, with a root mean square of 3.65. On their own k-mesh, these sums have 0.40 states per eV and atom at the Fermi level.", "The resistivity times λ is 13.8 × 10⁻¹⁶ Ω m² along b, 28.3 along a and 43.4 along c, with a harmonic mean of 23.0."]}, "run_times": {"this_property": ["r²SCAN single point with band energies (6 atoms, 432 k-points, bands at 103 k-points): 26 s on 4 vCPUs (AMD EPYC).", "r²SCAN single point with band energies, 2 runs (6 atoms, 432 k-points): 12 s (bands at 258 k-points) and 17 s (bands at 320 k-points) on 16 vCPUs (AMD EPYC).", "BoltzTraP2, band interpolation and Boltzmann transport, 2 runs (6 atoms, 2 bands): 3 s (103 irreducible k-points) and 3 s (258 irreducible k-points) on 4 vCPUs (AMD EPYC).", "Together these used 9.9 vCPU-minutes."]}}